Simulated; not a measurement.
{"formula": "CaLu2S4", "space_group": "Pnma", "property": "relaxed structure and formation energy", "method": {"name": "r²SCAN", "program": "dft", "known_error": "On compounds other than oxides and halides in our tests, it missed measured formation enthalpies by 0.06 eV per atom and volumes by 1.6% on average. Its competing phases and elements may have used any of our builds. Put on one zero, their energies agreed within 0.13 meV per atom in nine of ten, but about one magnetic run in fifty ended in another state."}, "notes": ["A learned potential took the relaxation's first steps, and DFT finished it. No distortion of lower symmetry was looked for, except any that an order of spins or orbitals brings, so the crystal may be unstable against one.", "The hull is built from a list of measured and predicted phases of these elements, in the same method. Most of those were relaxed by a learned potential and then loosely by DFT, which in a few left the potential's cell as it was.", "A label such as Lu1 counts that element's sites, in the structure's order.", "The formation energy is relative to fcc Ca, hcp Lu (ferromagnetic in r²SCAN, unlike the real metal; the moments lower that metal by about 25 meV per Lu atom) and orthorhombic S₈.", "The gap in r²SCAN is typically 20 to 30% too narrow, by our tests."], "structure": {"cell": {"a": 12.756, "b": 3.824, "c": 12.949}, "sites": [["Ca", "4c", 0.1309, 0.25, 0.0841], ["Lu", "4c", 0.3522, 0.25, 0.2983], ["Lu", "4c", 0.3934, 0.25, 0.9179], ["S", "4c", 0.0317, 0.25, 0.8815], ["S", "4c", 0.2414, 0.25, 0.4739], ["S", "4c", 0.2833, 0.25, 0.7393], ["S", "4c", 0.4661, 0.25, 0.1186]], "relaxed_in": "r²SCAN", "before_relaxation": {"source": "a measured one from the Crystallography Open Database", "space_group": "Pnma", "cell": {"a": 12.767, "b": 3.829, "c": 12.958}, "sites": [["Ca", "4c", 0.1315, 0.25, 0.0839], ["Lu", "4c", 0.3533, 0.25, 0.2973], ["Lu", "4c", 0.3932, 0.25, 0.9168], ["S", "4c", 0.0302, 0.25, 0.8801], ["S", "4c", 0.2426, 0.25, 0.4727], ["S", "4c", 0.2816, 0.25, 0.7376], ["S", "4c", 0.4651, 0.25, 0.1181]]}}, "values": {"formation_energy_eV_per_atom": -2.376, "energy_above_hull_meV_per_atom": 0, "cohesive_energy_eV_per_atom": 5.6, "band_gap_eV": 1.86, "gap_is_direct": true, "least_direct_gap_eV": 1.86, "density_g_per_cm3": 5.45, "volume_Å3_per_atom": 22.56, "magnetic_order": "none", "dimensions_of_bonding": 3, "is_polar": false, "nearest_neighbours_Å": {"Lu–S": 2.65, "Ca–S": 2.86}, "neighbours": {"Ca": "7 S at 2.86 to 2.98 Å", "Lu1 and Lu2": "6 S at 2.65 to 2.76 Å [LuS₆ octahedron, angles 84 to 101°]", "S1": "2 Lu at 2.65 Å and 3 Ca (2 at 2.86 and 1 at 2.91 Å)", "S2 and S3": "3 Lu at 2.67 to 2.71 Å and 2 Ca at 2.89 to 2.98 Å", "S4": "4 Lu (2 at 2.66, 1 at 2.74 and 1 at 2.76 Å)"}, "shortest_distances_of_other_pairs_Å": {"Ca–Ca": 3.82, "Lu–Lu": 3.82, "Ca–Lu": 3.87}, "lowest_mixture_of_other_formulas": [{"formula": "Lu2S3", "space_group": "Fddd", "share_of_atoms": 0.714, "formation_energy_eV_per_atom": -2.325, "structure_is_by_analogy": true}, {"formula": "CaS", "space_group": "Fm-3m", "share_of_atoms": 0.286, "formation_energy_eV_per_atom": -2.461, "structure_is_from": "the Materials Project"}], "energy_above_that_mixture_meV_per_atom": -12}, "measured": ["Measured at an unlisted temperature: a = 12.767 Å, b = 3.829 Å and c = 12.958 Å (Comptes Rendus Hebdomadaires des Seances de l'Academie des Sciences, Serie C, Sciences Chimiques 284, 909, 1977; COD 1530647). The relaxed volume is 0.3% smaller. In the measured cell, the relaxed fractional coordinates put every atom within 0.04 Å of its measured place.", "Measured: density 5.43 g/cm³ (Yb3S4 type, X-ray density, X-ray diffraction).", "Measured: density 5.41 g/cm³ (orthorhombic).", "Measured: volume 22.62 Å³/atom (diffraction)."], "notes_on_the_results": {"notes": ["Through its 7 S, Ca shares faces with 2 Ca, edges with 2 Ca and 5 Lu, and corners with 8 Lu. Through its 6 S, Lu1 shares edges with 4 Ca and 4 Lu, and corners with 4 Ca and 3 Lu (Lu–S–Lu 120 to 128°). Through its 6 S, Lu2 shares edges with 1 Ca and 6 Lu, and corners with 4 Ca and 3 Lu (Lu–S–Lu 120 to 128°).", "Learned potentials relaxed some other structures of this formula and put them higher, and DFT didn't calculate them, so one may still be lower. The nearest are in space groups Fd-3m and I-42d, and are estimated to lie about 50 and 95 meV per atom higher.", "The relaxed crystal is itself among the listed phases, one from the Materials Project, and the Materials Project or the COD lists a sample in its space group.", "No moments survive from a start with parallel spins.", "The band gap is direct, at Γ."]}, "run_times": {"relaxation_and_ground_state": ["r²SCAN single point (28 atoms, 20 k-points, spin-polarised): 50 s on 4 vCPUs (AMD EPYC).", "r²SCAN single point (28 atoms, 56 k-points): 17 s on 16 vCPUs (AMD EPYC).", "r²SCAN relaxation (28 atoms, 20 k-points, 6 steps): 19 s on 16 vCPUs (AMD EPYC).", "r²SCAN single point with band energies (28 atoms, 20 k-points, bands at 42 k-points): 26 s on 16 vCPUs (AMD EPYC).", "r²SCAN single point with band energies (28 atoms, 20 k-points, bands at 4 k-points): 28 s on 4 vCPUs (AMD EPYC).", "Together these used 22 vCPU-minutes."]}}